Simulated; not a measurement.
{"formula": "Y4ZnN2S", "space_group": "P-6m2", "property": "Bader charges", "method": {"name": "r²SCAN, with Bader's analysis of the density", "program": "our DFT code", "known_error": "In our tests on over 100 crystals, our DFT code's and VASP's mean charges of an element differed by 0.01 e in the median, and by about 0.3 e at most, in perchlorates, where our DFT code's match a calculation with all the electrons."}, "notes": ["Sites are numbered by element in the order of the structure's list, and are given only where an element's atoms differ by 0.05 e or more.", "A Bader charge is not an oxidation state: in a salt it's usually smaller, and in an alloy it also counts how the atoms share the space.", "Our own script averages the atoms' charges, and gives any maximum of the density on a bond between two like atoms of a non-metal or metalloid to those atoms.", "Electrons between the atoms, as in an electride, count as an atom's unless the density has a maximum there."], "values": {"mean_charges_e": {"Y": 1.75, "Zn": -1.48, "N": -2.02, "S": -1.48}, "charges_of_unlike_sites_e": {"Y1": 1.86, "Y2": 1.64}, "mean_basin_volumes_Å3": {"Y": 15.0, "Zn": 30.9, "N": 17.0, "S": 25.3}}, "structure": {"cell": {"a": 3.587, "c": 13.501}, "sites": [["Y", "2g", 0, 0, 0.36], ["Y", "2h", "1/3", "2/3", 0.163], ["Zn", "1a", 0, 0, 0], ["N", "2i", "2/3", "1/3", 0.2706], ["S", "1d", "1/3", "2/3", 0.5]], "relaxed_in": "r²SCAN", "starting_structure": "a calculated one from the Open Quantum Materials Database"}, "ground_state": {"method": "r²SCAN", "program": "our DFT code", "energy_above_hull_meV_per_atom": 113, "magnetic_order": "none"}, "run_times": {"this_property": ["Our DFT code, r²SCAN single point with Bader charges (8 atoms, 784 k-points): 37 s on 4 vCPUs (Intel Xeon)."]}}